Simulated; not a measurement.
{"formula": "Ca3Ce2ThN6", "space_group": "C2/m", "property": "band gap", "method": {"name": "HSE06, without phonons or spin–orbit coupling, but for the values that name the coupling", "program": "dft", "known_error": "In our three tests on gaps that end in an empty f level, HSE06 without spin–orbit coupling lay 0 to 1.1 eV above the measured optical gap."}, "notes": ["The change that spin–orbit coupling makes to the gap is from HSE06 made self-consistent with it.", "Coordinates of k are in the reciprocal axes of the conventional cell."], "values": {"band_gap_eV": 2.35, "gap_type": "direct", "valence_top_at": "zone-boundary point k = (0.5, 0.5, 0)", "conduction_bottom_at": "zone-boundary point k = (0.5, 0.5, 0)", "least_direct_gap_eV": 2.35, "band_gap_with_spin_orbit_eV": 2.14, "least_direct_gap_with_spin_orbit_eV": 2.14}, "structure": {"cell": {"a": 15.471, "b": 3.6, "c": 7.082, "beta": 101.87}, "sites": [["Ca", "2a", 0, 0, 0], ["Ca", "4i", 0.3307, 0, 0.667], ["Ce", "4i", 0.3326, 0, 0.1636], ["Th", "2c", 0, 0, 0.5], ["N", "4i", 0.1627, 0, 0.6023], ["N", "4i", 0.1742, 0, 0.068], ["N", "4i", 0.4929, 0, 0.2598]], "relaxed_in": "r²SCAN", "starting_structure": "a calculated one from the Alexandria database"}, "ground_state": {"method": "r²SCAN", "program": "dft", "energy_above_hull_meV_per_atom": 8, "band_gap_eV": 1.51, "band_gap_with_spin_orbit_eV": 1.25, "magnetic_order": "none"}, "notes_on_the_results": {"notes": ["The conduction bands are as low at the zone-boundary point k = (1, 0, 0), to within 0.01 eV."]}, "run_times": {"this_property": ["HSE06 single point with band energies, 2 runs (12 atoms): 46 s (25 k-points, bands at 3 k-points) and 3.0 min (64 k-points, bands at 5 k-points) on 16 vCPUs (Intel Xeon).", "HSE06+SOC single point with band energies (12 atoms, 25 k-points, bands at 3 k-points): 2.6 min on 16 vCPUs (AMD EPYC).", "Together these used 1.7 vCPU-hours."]}}